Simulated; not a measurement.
{"material": "amorphous Al₂Sr₂O₅ on monolayer WS₂", "family": "amorphous insulators on monolayer channels", "design": {"channel": "WS2", "host": "Sr", "guest": "Al", "share": 0.5, "nitrogen": 0}, "what": "one cell of amorphous Al₂Sr₂O₅", "formula": "Al24Sr24O60", "method": "Quenched from the melt with the learned potential PET-MAD, which also gave the vibrations, and relaxed with its cell in r²SCAN (our DFT code). The gap with vibrations is from one snapshot, so its difference from the gap at rest is noisy. A gap is at Γ. It passes over one filled level for every 20 anions, and up to as many empty ones that are spread over fewer than ten atoms. Our DFT code is version 0.2.0, and VASP is version 6.6.1, in our patched build r10. PET-MAD gives forces in two ways, as the gradient of its energy and by a quicker direct prediction, which needn't agree with it. This cell was quenched with the gradient, and the glasses in the method's own check against measurements with the direct forces. The optical permittivity is from r²SCAN in VASP.", "check_against_measurements": {"summary": "This method failed its check, against 20 barriers for holes by photoemission on MoS₂ and WS₂ of one or more layers. A change of insulator was 1.31 eV off (root mean square), where 0.5 was allowed and predicting no change gives 1.28. The values were 1.0 eV off, and the worst, one each of TiO₂ and ZnO, 2.5 eV. Three changes of channel on silica were 0.95 eV off, against 0.57. Six conduction edges by internal photoemission were from 0.4 eV too low to 1.4 eV too high. These figures are from before hydrogen was tethered to the anions in the melt. The channel's gap, which the barrier for electrons subtracts, is unchecked, as are the density, the permittivity and the bonds.", "properties": {}}, "caveats": ["By our own rule, a cell is partly crystallised if its cations' strongest Bragg peak is over half a perfect crystal's. Glassy ones have 0.15 to 0.4 of it, and some lie between.", "The hybrid's gaps of these glasses can miss those of real films by about 2 eV either way. Silica's is 9.9 eV against a measured 8.9 (Afanas'ev and Stesmans, 2000)."], "quench_ps": 13.8, "partly_crystallised": false, "density_g_cm3": 3.547, "optical_permittivity_zz": 2.768, "gap_ev": {"r2scan": 3.625, "hse06": 4.609, "dielectric_dependent_pbe0": 6.362, "dielectric_dependent_pbe0_with_vibrations": 6.144}, "cations": {"Al": {"anions_around": 4.0, "median_bond_angstrom": 1.766}, "Sr": {"anions_around": 5.75, "median_bond_angstrom": 2.561}}, "largest_force_left_ev_angstrom": 0.044, "structure_from_learned_potential": {"lattice_angstrom": [[12.006, 0.0, 0.0], [0.0, 12.006, 0.0], [0.0, 0.0, 12.006]], "sites_fractional": [["O", 0.1766, 0.6708, 0.8326], ["O", 0.787, 0.2848, 0.4544], ["O", 0.2292, 0.5635, 0.2652], ["Sr", 0.8863, 0.8422, 0.9212], ["O", 0.8222, 0.3922, 0.8306], ["O", 0.4595, 0.1188, 0.8924], ["Sr", 0.3471, 0.3875, 0.5337], ["Sr", 0.871, 0.591, 0.7938], ["Al", 0.2734, 0.93, 0.5993], ["O", 0.7133, 0.0331, 0.3118], ["Al", 0.7712, 0.4011, 0.9667], ["O", 0.5354, 0.5378, 0.8181], ["O", 0.1741, 0.8436, 0.6556], ["Sr", 0.2025, 0.4648, 0.072], ["Sr", 0.7559, 0.3369, 0.6437], ["O", 0.6608, 0.3132, 0.0069], ["Al", 0.6384, 0.8301, 0.762], ["Sr", 0.0719, 0.3412, 0.3455], ["O", 0.7344, 0.8978, 0.6759], ["O", 0.6675, 0.3806, 0.2813], ["Al", 0.3733, 0.1244, 0.6209], ["Al", 0.4645, 0.0414, 0.2175], ["Al", 0.3729, 0.5651, 0.3161], ["Sr", 0.6707, 0.145, 0.8846], ["O", 0.7476, 0.7704, 0.237], ["O", 0.7162, 0.1471, 0.6939], ["Al", 0.2599, 0.6963, 0.1995], ["O", 0.5187, 0.7778, 0.6947], ["O", 0.326, 0.8579, 0.4857], ["O", 0.9627, 0.7629, 0.7361], ["Al", 0.6232, 0.6169, 0.9065], ["O", 0.2932, 0.5468, 0.6721], ["O", 0.2573, 0.2663, 0.4034], ["O", 0.0645, 0.1406, 0.4029], ["Sr", 0.8858, 0.8319, 0.5551], ["O", 0.0652, 0.1336, 0.8687], ["Al", 0.9431, 0.2897, 0.1165], ["O", 0.0028, 0.306, 0.6468], ["O", 0.2207, 0.69, 0.0594], ["Al", 0.9142, 0.5418, 0.4533], ["O", 0.2158, 0.8135, 0.2737], ["O", 0.5321, 0.6747, 0.0041], ["O", 0.3764, 0.3794, 0.0567], ["Sr", 0.5053, 0.5896, 0.6215], ["Al", 0.2069, 0.1308, 0.4223], ["Al", 0.7322, 0.6995, 0.3714], ["Al", 0.8026, 0.3526, 0.3288], ["O", 0.5078, 0.1702, 0.2616], ["O", 0.2511, 0.0308, 0.3285], ["O", 0.8924, 0.4678, 0.329], ["Sr", 0.5448, 0.4639, 0.1049], ["O", 0.5581, 0.4031, 0.5094], ["Al", 0.7995, 0.0284, 0.7058], ["Sr", 0.0199, 0.3351, 0.8608], ["O", 0.9817, 0.6703, 0.9964], ["O", 0.3493, 0.0703, 0.1171], ["Sr", 0.3995, 0.3477, 0.8596], ["Sr", 0.067, 0.1259, 0.6647], ["O", 0.4498, 0.919, 0.2951], ["O", 0.3791, 0.9221, 0.9299], ["Sr", 0.1881, 0.014, 0.9746], ["Sr", 0.5386, 0.9018, 0.5172], ["Al", 0.7709, 0.9007, 0.3208], ["Al", 0.3127, 0.9003, 0.3441], ["O", 0.4756, 0.0893, 0.5296], ["O", 0.9953, 0.9905, 0.0488], ["O", 0.7072, 0.7224, 0.8384], ["O", 0.357, 0.251, 0.6819], ["O", 0.8668, 0.6721, 0.4222], ["Sr", 0.343, 0.2652, 0.2144], ["O", 0.7234, 0.5425, 0.9872], ["Al", 0.1003, 0.7874, 0.7654], ["Sr", 0.8652, 0.5918, 0.1426], ["O", 0.0527, 0.5129, 0.7334], ["O", 0.8734, 0.2562, 0.2424], ["Sr", 0.5958, 0.204, 0.4365], ["O", 0.4045, 0.6763, 0.2243], ["O", 0.7042, 0.8278, 0.4365], ["O", 0.1035, 0.8498, 0.8994], ["Sr", 0.8754, 0.1094, 0.4305], ["Sr", 0.3886, 0.7152, 0.8741], ["O", 0.2108, 0.4326, 0.8763], ["O", 0.5548, 0.0055, 0.0992], ["Al", 0.1148, 0.7163, 0.9654], ["O", 0.892, 0.4138, 0.0558], ["Sr", 0.0623, 0.9735, 0.2487], ["O", 0.6342, 0.5957, 0.3792], ["O", 0.3751, 0.586, 0.4583], ["O", 0.8688, 0.5024, 0.5893], ["O", 0.368, 0.9905, 0.6999], ["O", 0.5898, 0.946, 0.8379], ["Al", 0.1912, 0.5326, 0.7742], ["Al", 0.9489, 0.0872, 0.9475], ["Sr", 0.6924, 0.1729, 0.1644], ["Al", 0.4535, 0.9867, 0.8174], ["O", 0.0575, 0.5058, 0.4892], ["Al", 0.5811, 0.4595, 0.3756], ["O", 0.8477, 0.0292, 0.852], ["Sr", 0.2088, 0.6635, 0.51], ["O", 0.2389, 0.072, 0.5598], ["O", 0.8852, 0.1985, 0.0151], ["O", 0.9106, 0.9183, 0.3563], ["Sr", 0.5541, 0.7946, 0.1588], ["Al", 0.4414, 0.0327, 0.0114], ["O", 0.0863, 0.3099, 0.1421], ["Al", 0.0054, 0.4449, 0.6158], ["O", 0.9107, 0.0256, 0.6122], ["O", 0.4547, 0.4467, 0.2955]]}, "structure_after_r2scan": {"lattice_angstrom": [[12.183, -0.4, -0.355], [-0.4, 12.189, 0.297], [-0.355, 0.297, 11.728]], "sites_fractional": [["O", 0.1673, 0.6493, 0.8269], ["O", 0.7685, 0.2972, 0.4557], ["O", 0.2439, 0.5795, 0.2939], ["Sr", 0.9034, 0.8474, 0.8948], ["O", 0.8171, 0.3855, 0.8256], ["O", 0.4598, 0.098, 0.8796], ["Sr", 0.3699, 0.387, 0.5662], ["Sr", 0.8694, 0.5863, 0.7863], ["Al", 0.2646, 0.9161, 0.5969], ["O", 0.6512, 0.0268, 0.3368], ["Al", 0.7622, 0.3915, 0.9575], ["O", 0.5835, 0.5463, 0.7618], ["O", 0.1746, 0.8095, 0.6365], ["Sr", 0.2278, 0.4692, 0.0926], ["Sr", 0.7318, 0.3526, 0.6392], ["O", 0.6596, 0.2922, 0.9921], ["Al", 0.6495, 0.8329, 0.7637], ["Sr", 0.0916, 0.3612, 0.3774], ["O", 0.7588, 0.9101, 0.7008], ["O", 0.672, 0.3916, 0.262], ["Al", 0.3611, 0.1083, 0.6478], ["Al", 0.5275, 0.0397, 0.2509], ["Al", 0.3942, 0.5823, 0.3219], ["Sr", 0.6613, 0.1297, 0.8677], ["O", 0.7143, 0.8085, 0.2336], ["O", 0.7383, 0.151, 0.6773], ["Al", 0.2627, 0.7038, 0.2056], ["O", 0.5415, 0.7762, 0.6729], ["O", 0.3183, 0.8659, 0.4778], ["O", 0.9625, 0.752, 0.7182], ["Al", 0.6351, 0.6092, 0.8874], ["O", 0.2726, 0.5274, 0.6759], ["O", 0.2716, 0.2647, 0.4235], ["O", 0.0663, 0.154, 0.4051], ["Sr", 0.8904, 0.8558, 0.5538], ["O", 0.0772, 0.1628, 0.8822], ["Al", 0.9509, 0.2952, 0.1437], ["O", 0.0093, 0.3149, 0.5746], ["O", 0.2025, 0.6804, 0.0702], ["Al", 0.913, 0.569, 0.4412], ["O", 0.2217, 0.8293, 0.2468], ["O", 0.5233, 0.6372, 0.9668], ["O", 0.3654, 0.3523, 0.0639], ["Sr", 0.5879, 0.6182, 0.5659], ["Al", 0.2041, 0.1325, 0.4294], ["Al", 0.7322, 0.7154, 0.3552], ["Al", 0.8024, 0.3672, 0.3318], ["O", 0.5139, 0.1792, 0.2628], ["O", 0.2325, 0.0444, 0.3219], ["O", 0.8916, 0.4848, 0.3235], ["Sr", 0.5362, 0.4423, 0.0827], ["O", 0.5659, 0.403, 0.496], ["Al", 0.8244, 0.0443, 0.7172], ["Sr", 0.0032, 0.3412, 0.8951], ["O", 0.9734, 0.6495, 0.9736], ["O", 0.3187, 0.0957, 0.0682], ["Sr", 0.2923, 0.2449, 0.9093], ["Sr", 0.0983, 0.1628, 0.6752], ["O", 0.4373, 0.9386, 0.3005], ["O", 0.3937, 0.907, 0.9688], ["Sr", 0.2001, 0.9279, 0.0433], ["Sr", 0.5269, 0.9135, 0.5121], ["Al", 0.7371, 0.9179, 0.3338], ["Al", 0.3006, 0.921, 0.3346], ["O", 0.4736, 0.0981, 0.5705], ["O", 0.0104, 0.9712, 0.0432], ["O", 0.7192, 0.7294, 0.849], ["O", 0.3134, 0.2243, 0.7007], ["O", 0.8714, 0.6977, 0.3987], ["Sr", 0.3324, 0.2274, 0.2209], ["O", 0.7213, 0.5264, 0.9776], ["Al", 0.1015, 0.7671, 0.7525], ["Sr", 0.8675, 0.5763, 0.1273], ["O", 0.0348, 0.4841, 0.7379], ["O", 0.8737, 0.2669, 0.2653], ["Sr", 0.5863, 0.2064, 0.4532], ["O", 0.4076, 0.695, 0.2189], ["O", 0.6975, 0.8178, 0.4499], ["O", 0.1091, 0.8281, 0.8872], ["Sr", 0.886, 0.1505, 0.4699], ["Sr", 0.4107, 0.6494, 0.7861], ["O", 0.1914, 0.4222, 0.8959], ["O", 0.5561, 0.0281, 0.1057], ["Al", 0.1098, 0.6928, 0.9554], ["O", 0.8799, 0.3937, 0.0573], ["Sr", 0.0139, 0.0352, 0.242], ["O", 0.6542, 0.5934, 0.3697], ["O", 0.4084, 0.5928, 0.4699], ["O", 0.861, 0.5096, 0.5733], ["O", 0.3556, 0.9618, 0.7141], ["O", 0.5832, 0.924, 0.8437], ["Al", 0.1742, 0.5126, 0.7789], ["Al", 0.9743, 0.0894, 0.9623], ["Sr", 0.6941, 0.1988, 0.1678], ["Al", 0.4471, 0.9581, 0.8369], ["O", 0.0515, 0.54, 0.4896], ["Al", 0.5897, 0.4603, 0.3566], ["O", 0.8577, 0.0499, 0.8685], ["Sr", 0.2265, 0.6558, 0.5017], ["O", 0.2328, 0.056, 0.5642], ["O", 0.9317, 0.1752, 0.0673], ["O", 0.8699, 0.9717, 0.3621], ["Sr", 0.5344, 0.796, 0.0942], ["Al", 0.4336, 0.0441, 0.0201], ["O", 0.0874, 0.3416, 0.1694], ["Al", 0.9939, 0.4502, 0.6005], ["O", 0.9401, 0.038, 0.6378], ["O", 0.4632, 0.4722, 0.2771]]}, "run_times": ["r²SCAN and HSE06 on the channel in our DFT code, 2 runs (3 to 12 atoms): 22 to 28 s each on 16 vCPUs (AMD EPYC, Intel Xeon).", "melt and quench of the film with PET-MAD, 16 runs (138 atoms): 808 to 5,448 s each on 4 vCPUs (AMD EPYC, Intel Xeon).", "relaxation of the sheet on the film with PET-MAD and D3, 16 runs (174 atoms): 375 to 2,332 s each on 4 vCPUs (AMD EPYC).", "r²SCAN+rVV10 relaxation of the stack in our DFT code, 16 runs (174 atoms): 80 to 173 s each on 16 vCPUs (AMD EPYC).", "melt, quench and vibrations of the glass with PET-MAD, on its energy's gradient, 6 runs (108 atoms): 2,146 to 4,028 s each on 4 vCPUs (AMD EPYC, Intel Xeon).", "r²SCAN relaxation of the glass in our DFT code, 6 runs (108 atoms): 80 to 471 s each on 16 vCPUs (AMD EPYC, Intel Xeon).", "levels of the glass in our DFT code, once with HSE06 and twice with dielectric-dependent PBE0, 6 runs (108 atoms): 180 to 767 s each on 16 vCPUs (AMD EPYC, Intel Xeon)."]}